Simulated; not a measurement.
{"formula": "Mg2GaSi", "space_group": "P2_1/m", "property": "relaxed structure and formation energy", "method": {"name": "r²SCAN", "program": "dft", "known_error": "On alloys and other crystals with few anions or none in our tests, it missed measured formation enthalpies by 0.05 eV per atom and volumes by 1.5% on average. Its competing phases and elements may have used any of our builds. Put on one zero, their energies agreed within 0.13 meV per atom in nine of ten, but about one magnetic run in fifty ended in another state."}, "notes": ["A learned potential took the relaxation's first steps, and DFT finished it. No distortion of lower symmetry was looked for, except any that an order of spins or orbitals brings, so the crystal may be unstable against one.", "The hull is built from a list of measured and predicted phases of these elements, in the same method. Most of those were relaxed by a learned potential and then loosely by DFT, which in a few left the potential's cell as it was.", "The states at the Fermi level are averaged over about 0.1 eV.", "A label such as Mg1 counts that element's sites, in the structure's order.", "The formation energy is relative to hcp Mg, α-Ga and diamond Si."], "structure": {"cell": {"a": 5.194, "b": 3.915, "c": 7.784, "beta": 104.09}, "sites": [["Mg", "2e", 0.2008, 0.25, 0.4293], ["Mg", "2e", 0.7113, 0.25, 0.9317], ["Ga", "2e", 0.6263, 0.25, 0.2895], ["Si", "2e", 0.1387, 0.25, 0.7896]], "relaxed_in": "r²SCAN", "before_relaxation": {"source": "a calculated one from the Alexandria database", "space_group": "P2_1/m", "cell": {"a": 5.208, "b": 3.935, "c": 7.916, "beta": 104.52}, "sites": [["Mg", "2e", 0.1986, 0.25, 0.4294], ["Mg", "2e", 0.7174, 0.25, 0.9352], ["Ga", "2e", 0.6221, 0.25, 0.291], ["Si", "2e", 0.1414, 0.25, 0.791]]}}, "values": {"formation_energy_eV_per_atom": -0.117, "energy_above_hull_meV_per_atom": 54, "cohesive_energy_eV_per_atom": 2.85, "band_gap_eV": 0.0, "states_at_fermi_level_per_eV_per_atom": 0.19, "unenhanced_sommerfeld_coefficient_mJ_per_K2_per_mol_of_atoms": 0.44, "density_g_per_cm3": 3.17, "volume_Å3_per_atom": 19.19, "magnetic_order": "none", "dimensions_of_bonding": 3, "is_polar": false, "nearest_neighbours_Å": {"Ga–Si": 2.46, "Mg–Ga": 2.69, "Mg–Si": 2.71}, "neighbours": {"Mg1": "4 Ga (1 at 2.69, 2 at 2.91 and 1 at 2.92 Å), 3 Si (2 at 2.89 and 1 at 2.90 Å) and 2 Mg at 3.24 Å", "Mg2": "4 Si (1 at 2.71, 2 at 2.88 and 1 at 2.91 Å), 3 Ga (2 at 2.90 and 1 at 2.92 Å) and 2 Mg at 3.30 Å", "Ga": "2 Si at 2.46 Å and 7 Mg at 2.69 to 2.92 Å", "Si": "2 Ga at 2.46 Å (105° apart) and 7 Mg at 2.71 to 2.91 Å"}, "shortest_distances_of_other_pairs_Å": {"Ga–Ga": 3.91, "Si–Si": 3.91}, "lowest_mixture_of_other_formulas": [{"formula": "Mg2Si", "space_group": "Fm-3m", "share_of_atoms": 0.562, "formation_energy_eV_per_atom": -0.204, "structure_is_from": "the Materials Project"}, {"formula": "MgGa2", "space_group": "P6_3/mmc", "share_of_atoms": 0.375, "formation_energy_eV_per_atom": -0.149, "structure_is_from": "the Materials Project"}, {"formula": "Si", "share_of_atoms": 0.062}], "energy_above_that_mixture_meV_per_atom": 54}, "notes_on_the_results": {"notes": ["Another structure of this formula, one built by analogy with a form of Ca₂GaSi, in space group Amm2, lies 7 meV per atom below the crystal. That structure has a formation energy of −0.124 eV per atom and 19.2 Å³ per atom, and is listed with 4 atoms in its primitive cell. On its own mesh of k-points, that structure's gap is zero in r²SCAN.", "No moments survive from a start with parallel spins."]}, "run_times": {"relaxation_and_ground_state": ["The learned potential PET-MAD, first guess at the structure, which DFT may not use (8 atoms): 19 s on 4 vCPUs (AMD EPYC).", "r²SCAN single point, 3 runs (8 atoms): from 7 s (240 k-points, light settings) to 12 s (240 k-points, spin-polarised, light settings) on 4 vCPUs (AMD EPYC), summing to 31 s.", "r²SCAN single point (8 atoms, 560 k-points): 9 s on 16 vCPUs (AMD EPYC).", "r²SCAN relaxation, 2 runs (8 atoms): 11 s (560 k-points, 4 steps) and 12 s (240 k-points, 6 steps) on 16 vCPUs (AMD EPYC).", "r²SCAN single point with band energies (8 atoms, 280 k-points, bands at 426 k-points): 9 s on 16 vCPUs (AMD EPYC).", "Together these used 14 vCPU-minutes."]}}